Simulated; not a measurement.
{"material": "C49-TiSi₂ on CdS(10-10)", "family": "semiconductors under one contact", "design": {"semiconductor": "CdS", "face": "(10-10)", "contact": "C49-TiSi2"}, "name": "C49-TiSi₂ on CdS(10-10)", "semiconductor": "CdS", "semiconductor_face": "(10-10)", "contact": "C49-TiSi2", "contact_structure": "C49", "contact_space_group": "Cmcm", "spin": "none, so any magnetic order is left out", "terminating_element": null, "segregated_element": null, "method": "Periodic cells of alternating semiconductor and contact, each with two interfaces and its own orientation of the contact, which takes the strain. The learned potential PET-MAD chose each cell's endings and arrangement. Our DFT code then relaxed all but the semiconductor's middle in r²SCAN (PAW, 480 eV). A barrier joins r²SCAN's Fermi level to the bulk's HSE06 band edges through the electrostatic potential in that middle, with spin–orbit coupling in the valence edge. It and the interface energy are means of the cell's two interfaces. The interface energy is against the bulk semiconductor and the strained contact, whose strain energy is the learned potential's, at the chemical potentials given, which are in the middle of any range that is left free, and against the pure element for any added atoms. That with no reservoir has each cell at the potentials that favour it least, of those that the two crystals allow. A relaxation has settled once its forces are under 0.12 eV/Å and the next step promises under 0.03 eV, or once they are under 0.35 eV/Å and two steps have gained under 0.03 eV.", "check_against_measurements": {"summary": "The calculated electron barriers were compared with 84 published values, for cleanly laid metals and a few silicides on 16 semiconductors, and their difference between two semiconductors under one contact was 0.42 eV off (root mean square), or 0.38 eV without two partly finished cases. Diamond, SiC, GaN and ZnO were then set aside, as their barriers had been 0.6 to 1.2 eV off in separate checks of changing the contact, and on the other eleven it was 0.30 eV off, against 0.58 eV for predicting none, with barriers that were 0.16 eV too low on average, and nearly 0.4 eV on ZnS, ZnTe and CdTe. The difference between two contacts on one III–V crystal was worse than predicting none, and so was that between two nitrides or other such compounds on Si or Ge. On Ge, counting a later comparison, six of the seven contacts that were calculated under 0.35 eV measure 0.49 to 0.60. The ordered alloys, InAs, GaSb, AlSb, AlP, BP, BAs, BeTe, CdSe, the polar faces of CdS, compound contacts on any of these but Si and Ge, hole barriers, interface energies and the effect of changing the face are unchecked.", "properties": {"electron barrier": {"bar": "missed, with an error in a change of 0.42 eV, against a bar of 0.40 and 1.50 for predicting no change, once two partly finished cases are counted", "least_change_taken_as_resolved": "0.45 eV"}}, "failed": {"a barrier's change between two contacts on one III–V crystal": "an error in a change of 0.22 eV, against a bar of 0.40 and 0.17 for predicting no change", "a barrier's change between two nitrides or other such compounds on Si or Ge": "an error in a change of 0.36 eV, against a bar of 0.40 and 0.26 for predicting no change"}}, "notes": ["every interface is clean and at 0 K; the search lets the outer 3 to 4 Å of each crystal mix, which for a reactive metal can take up most or all of the contact, as that may be only 11 Å thick", "the search is short and can miss the lowest arrangement, and the barriers have no image lowering or band bending", "the k-mesh is shifted to leave out the zone's centre, so states at a band's very edge aren't sampled; a negative barrier means that the Fermi level lies in the band, and its size is rough", "VASP supplied the band edges' small steps from the k-mesh to the true extrema, and the spin–orbit shift"], "caution": "Some of these results are doubtful; see the notes after them.", "electron_barrier_eV": 0.08, "hole_barrier_eV": 2.08, "hse06_band_gap_eV": 2.16, "interface_energy_J_per_m2": 0.1, "interface_energy_with_no_reservoir_J_per_m2": 1.25, "values_are": "means over the cells", "cells_without_a_result": 0, "barrier_standard_error_eV": 0.1, "barrier_standard_error_is": "from the 0.14 eV by which such a contact's cells usually scatter", "chemical_potentials_against_the_elements_eV": {"Cd": -0.81, "S": -0.81, "Ti": -0.83, "Si": -0.41}, "cells": [{"contact_face": "(010)", "contact_strains_percent": [0.1, -3.7], "area_angstrom2": 84.8, "formula": "Cd36S43Si56Ti37", "electron_barrier_eV": 0.01, "hole_barrier_eV": 2.16, "interface_energy_J_per_m2": -0.01, "rough_electron_barriers_at_the_semiconductors_upper_and_lower_faces_from_the_field_in_its_middle_eV": [-0.15, 0.17], "depth_of_the_deepest_atom_whose_bonding_differs_from_the_bulks_angstrom": 4.7, "k_mesh": [4, 4, 1], "largest_force_eV_per_angstrom": 0.085, "relaxation_settled": true, "thickest_mixed_layer_angstrom": 0.0, "contact_atoms": 93, "contact_atoms_over_3.6_angstrom_from_the_semiconductors": 59, "structure_from_the_learned_potential": {"lattice_angstrom": [[4.17, 6.778, 0.0], [-8.341, 6.778, 0.0], [-0.374, 3.917, 38.428]], "species": ["Si", "Si", "Si", "Si", "Si", "Si", "Si", "Si", "Si", "Si", "Si", "Si", "Si", "Si", "Ti", "Ti", "Ti", "Ti", "Ti", "Ti", "Ti", "S", "S", "S", "S", "S", "S", "S", "Cd", "Cd", "Cd", "Cd", "S", "S", "Cd", "S", "Cd", "S", "Cd", "S", "Cd", "S", "Cd", "S", "Cd", "S", "Cd", "S", "Cd", "S", "Cd", "S", "Cd", "S", "Cd", "S", "Cd", "S", "Cd", "S", "Cd", "S", "Cd", "S", "Cd", "S", "Cd", "S", "Cd", "S", "Cd", "S", "Cd", "S", "Cd", "S", "Cd", "S", "Cd", "S", "Cd", "S", "Cd", "S", "Cd", "Cd", "S", "S", "S", "Cd", "Cd", "S", "Cd", "Cd", "S", "S", "S", "S", "S", "Cd", "Ti", "Ti", "Ti", "Ti", "Ti", "Ti", "Ti", "Ti", "Ti", "Si", "Si", "Si", "Si", "Si", "Si", "Si", "Si", "Si", "Si", "Si", "Si", "Si", "Si", "Ti", "Ti", "Ti", "Ti", "Ti", "Ti", "Ti", "Si", "Si", "Si", "Si", "Si", "Si", "Si", "Si", "Si", "Si", "Si", "Si", "Si", "Si", "Ti", "Ti", "Ti", "Ti", "Ti", "Ti", "Ti", "Si", "Si", "Si", "Si", "Si", "Si", "Si", "Si", "Si", "Si", "Si", "Si", "Si", "Si", "Ti", "Ti", "Ti", "Ti", "Ti", "Ti", "Ti"], "cartesian_positions_angstrom": [[-2.217, 10.633, -13.758], [-1.62, 2.875, -13.758], [-0.426, 7.719, -13.753], [-4.002, 3.365, -13.744], [-3.403, 5.789, -13.742], [-8.168, 6.753, -13.732], [1.359, 4.821, -13.722], [-2.81, 8.206, -13.733], [1.957, 7.24, -13.731], [-5.194, 8.696, -13.717], [-1.023, 5.306, -13.715], [-5.785, 6.277, -13.716], [-4.602, 11.118, -13.7], [0.769, 2.395, -13.704], [-1.325, 9.17, -11.761], [-2.525, 4.311, -11.743], [-3.098, 12.078, -11.718], [-0.726, 1.414, -11.73], [0.488, 6.305, -11.719], [-4.277, 7.253, -11.714], [-6.1, 10.157, -11.68], [-0.145, 3.832, -10.814], [-4.862, 4.84, -10.808], [1.044, 8.677, -10.787], [-3.718, 9.663, -10.789], [2.82, 5.876, -10.698], [-1.925, 6.762, -10.694], [-6.646, 7.638, -10.641], [-1.622, 9.723, -9.09], [-1.152, 2.183, -8.968], [-6.22, 6.925, -8.088], [-2.039, 6.614, -8.046], [2.104, 3.726, -7.968], [-2.059, 4.108, -7.634], [2.111, 6.182, -7.93], [-2.056, 11.215, -7.236], [-4.074, 3.189, -6.474], [0.086, 7.407, -6.794], [-4.213, 10.046, -6.571], [-4.084, 7.498, -6.77], [0.147, 3.393, -6.498], [-0.091, 0.737, -6.839], [0.0, 6.781, -4.214], [0.0, 4.226, -4.214], [-4.17, 6.781, -4.214], [-4.17, 4.226, -4.214], [0.0, 0.003, -4.214], [-4.17, 11.004, -4.214], [-2.085, 3.392, -3.01], [2.085, 7.615, -3.01], [-2.085, 10.169, -3.01], [-2.085, 7.615, -3.01], [2.085, 3.392, -3.01], [-6.256, 7.615, -3.01], [2.085, 6.781, -0.602], [2.085, 4.226, -0.602], [-2.085, 6.781, -0.602], [-2.085, 4.226, -0.602], [-6.256, 6.781, -0.602], [-2.085, 11.004, -0.602], [0.0, 3.392, 0.602], [0.0, 0.837, 0.602], [-4.17, 3.392, 0.602], [0.0, 7.615, 0.602], [-4.17, 10.169, 0.602], [-4.17, 7.615, 0.602], [0.0, 0.003, 3.01], [-4.17, 11.004, 3.01], [0.0, 6.781, 3.01], [0.0, 4.226, 3.01], [-4.17, 6.781, 3.01], [-4.17, 4.226, 3.01], [2.085, 3.392, 4.214], [-6.256, 7.615, 4.214], [-2.085, 3.392, 4.214], [2.085, 7.615, 4.214], [-2.085, 10.169, 4.214], [-2.085, 7.615, 4.214], [-6.282, 6.671, 6.558], [-2.166, 10.898, 6.723], [2.118, 6.776, 6.638], [2.186, 4.205, 6.68], [-2.014, 6.811, 6.552], [-2.144, 4.224, 6.657], [0.016, 3.235, 7.366], [-0.044, 9.957, 7.647], [-4.172, 7.515, 7.644], [0.009, 7.497, 7.846], [0.063, 0.804, 7.803], [-4.19, 10.016, 8.093], [-3.515, 6.124, 9.686], [-4.531, 11.242, 10.41], [0.601, 1.117, 10.375], [-0.314, 7.569, 10.496], [-1.126, 5.087, 10.462], [-4.032, 3.552, 10.536], [-5.903, 6.216, 10.652], [-2.713, 8.388, 10.668], [2.181, 7.358, 10.7], [1.385, 3.799, 10.861], [-2.291, 10.698, 11.144], [-1.707, 2.886, 11.21], [-4.656, 11.13, 12.96], [-1.095, 5.299, 12.996], [-4.073, 3.416, 13.039], [-5.88, 6.285, 13.044], [-2.848, 8.291, 13.043], [1.903, 7.313, 13.07], [0.631, 2.407, 13.164], [-5.274, 8.718, 13.448], [-3.475, 5.851, 13.519], [1.292, 4.855, 13.541], [-0.483, 7.743, 13.585], [-2.29, 10.679, 13.595], [-8.247, 6.759, 13.594], [-1.72, 2.935, 13.652], [-3.808, 9.696, 15.122], [-1.995, 6.789, 15.151], [-6.735, 7.766, 15.156], [-4.96, 4.872, 15.157], [2.766, 5.807, 15.169], [-0.201, 3.911, 15.172], [0.972, 8.735, 15.208], [-3.187, 12.111, 15.843], [-1.412, 9.22, 15.844], [-6.164, 10.188, 15.848], [-4.368, 7.28, 15.848], [-0.8, 1.464, 15.85], [-2.589, 4.386, 15.852], [0.384, 6.316, 15.855], [0.686, 2.439, 17.813], [1.882, 7.281, 17.816], [-1.099, 5.346, 17.82], [-4.082, 3.408, 17.814], [-2.889, 8.249, 17.816], [-5.863, 6.31, 17.815], [-4.677, 11.15, 17.815], [-5.271, 8.733, 17.849], [-8.245, 6.794, 17.849], [1.283, 4.862, 17.855], [-1.696, 2.927, 17.854], [-0.506, 7.767, 17.852], [-3.481, 5.83, 17.855], [-2.293, 10.67, 17.851], [-6.759, 7.766, 19.827], [2.774, 5.829, 19.829], [-0.205, 3.891, 19.829], [0.985, 8.732, 19.826], [-1.992, 6.796, 19.832], [-4.972, 4.859, 19.83], [-3.782, 9.701, 19.832], [-6.165, 10.188, 20.472], [-0.804, 1.472, 20.474], [0.391, 6.313, 20.472], [-2.589, 4.374, 20.47], [-1.399, 9.216, 20.47], [-4.377, 7.282, 20.47], [-3.186, 12.123, 20.467], [0.685, 2.446, 22.046], [1.876, 7.283, 22.05], [-1.097, 5.343, 22.041], [-4.079, 3.407, 22.042], [-2.887, 8.25, 22.045], [-5.87, 6.317, 22.039], [-4.676, 11.161, 22.044], [1.286, 4.867, 22.706], [-1.697, 2.921, 22.703], [-0.501, 7.767, 22.706], [-3.482, 5.827, 22.688], [-2.293, 10.668, 22.694], [-5.272, 8.742, 22.695], [-8.256, 6.803, 22.703]]}, "structure_relaxed_in_r2scan": {"lattice_angstrom": [[4.17, 6.778, 0.0], [-8.341, 6.778, 0.0], [-0.36, 3.919, 38.444]], "species": ["Si", "Si", "Si", "Si", "Si", "Si", "Si", "Si", "Si", "Si", "Si", "Si", "Si", "Si", "Ti", "Ti", "Ti", "Ti", "Ti", "Ti", "Ti", "S", "S", "S", "S", "S", "S", "S", "Cd", "Cd", "Cd", "Cd", "S", "S", "Cd", "S", "Cd", "S", "Cd", "S", "Cd", "S", "Cd", "S", "Cd", "S", "Cd", "S", "Cd", "S", "Cd", "S", "Cd", "S", "Cd", "S", "Cd", "S", "Cd", "S", "Cd", "S", "Cd", "S", "Cd", "S", "Cd", "S", "Cd", "S", "Cd", "S", "Cd", "S", "Cd", "S", "Cd", "S", "Cd", "S", "Cd", "S", "Cd", "S", "Cd", "Cd", "S", "S", "S", "Cd", "Cd", "S", "Cd", "Cd", "S", "S", "S", "S", "S", "Cd", "Ti", "Ti", "Ti", "Ti", "Ti", "Ti", "Ti", "Ti", "Ti", "Si", "Si", "Si", "Si", "Si", "Si", "Si", "Si", "Si", "Si", "Si", "Si", "Si", "Si", "Ti", "Ti", "Ti", "Ti", "Ti", "Ti", "Ti", "Si", "Si", "Si", "Si", "Si", "Si", "Si", "Si", "Si", "Si", "Si", "Si", "Si", "Si", "Ti", "Ti", "Ti", "Ti", "Ti", "Ti", "Ti", "Si", "Si", "Si", "Si", "Si", "Si", "Si", "Si", "Si", "Si", "Si", "Si", "Si", "Si", "Ti", "Ti", "Ti", "Ti", "Ti", "Ti", "Ti"], "cartesian_positions_angstrom": [[-2.233, 10.634, -13.769], [-1.634, 2.875, -13.768], [-0.439, 7.719, -13.767], [-4.018, 3.36, -13.752], [-3.413, 5.785, -13.753], [-8.177, 6.748, -13.732], [1.344, 4.819, -13.742], [-2.829, 8.202, -13.74], [1.942, 7.242, -13.741], [-5.208, 8.696, -13.725], [-1.035, 5.304, -13.727], [-5.794, 6.276, -13.721], [-4.621, 11.115, -13.713], [0.759, 2.391, -13.709], [-1.35, 9.173, -11.792], [-2.542, 4.3, -11.773], [-3.113, 12.069, -11.74], [-0.744, 1.427, -11.746], [0.474, 6.308, -11.748], [-4.294, 7.243, -11.739], [-6.111, 10.168, -11.725], [-0.15, 3.851, -10.834], [-4.894, 4.819, -10.821], [0.995, 8.682, -10.812], [-3.736, 9.675, -10.795], [2.797, 5.872, -10.725], [-1.946, 6.744, -10.72], [-6.662, 7.626, -10.635], [-1.631, 9.698, -9.084], [-1.182, 2.218, -9.02], [-6.223, 6.956, -8.086], [-2.003, 6.673, -8.071], [2.108, 3.797, -7.95], [-2.042, 4.151, -7.608], [2.199, 6.271, -7.968], [-2.054, 11.252, -7.22], [-4.077, 3.213, -6.513], [0.123, 7.432, -6.762], [-4.204, 10.071, -6.599], [-4.072, 7.523, -6.752], [0.147, 3.373, -6.517], [-0.034, 0.744, -6.717], [0.0, 6.781, -4.214], [0.0, 4.226, -4.214], [-4.17, 6.781, -4.214], [-4.17, 4.226, -4.214], [0.0, 0.003, -4.214], [-4.17, 11.004, -4.214], [-2.085, 3.392, -3.01], [2.085, 7.615, -3.01], [-2.085, 10.169, -3.01], [-2.085, 7.615, -3.01], [2.085, 3.392, -3.01], [-6.256, 7.615, -3.01], [2.085, 6.781, -0.602], [2.085, 4.226, -0.602], [-2.085, 6.781, -0.602], [-2.085, 4.226, -0.602], [-6.256, 6.781, -0.602], [-2.085, 11.004, -0.602], [0.0, 3.392, 0.602], [0.0, 0.837, 0.602], [-4.17, 3.392, 0.602], [0.0, 7.615, 0.602], [-4.17, 10.169, 0.602], [-4.17, 7.615, 0.602], [0.0, 0.003, 3.01], [-4.17, 11.004, 3.01], [0.0, 6.781, 3.01], [0.0, 4.226, 3.01], [-4.17, 6.781, 3.01], [-4.17, 4.226, 3.01], [2.085, 3.392, 4.214], [-6.256, 7.615, 4.214], [-2.085, 3.392, 4.214], [2.085, 7.615, 4.214], [-2.085, 10.169, 4.214], [-2.085, 7.615, 4.214], [-6.282, 6.657, 6.579], [-2.174, 10.891, 6.723], [2.118, 6.781, 6.67], [2.182, 4.213, 6.658], [-2.013, 6.807, 6.573], [-2.161, 4.229, 6.636], [0.007, 3.287, 7.407], [-0.051, 9.968, 7.722], [-4.173, 7.493, 7.638], [0.006, 7.496, 7.837], [0.068, 0.844, 7.771], [-4.209, 9.999, 8.11], [-3.54, 6.114, 9.749], [-4.561, 11.236, 10.366], [0.611, 1.148, 10.406], [-0.3, 7.506, 10.61], [-1.115, 5.038, 10.338], [-4.053, 3.534, 10.483], [-5.937, 6.202, 10.626], [-2.68, 8.363, 10.623], [2.202, 7.375, 10.66], [1.358, 3.819, 10.92], [-2.338, 10.683, 11.122], [-1.734, 2.883, 11.199], [-4.654, 11.118, 12.97], [-1.084, 5.287, 12.95], [-4.068, 3.419, 13.03], [-5.878, 6.277, 13.039], [-2.846, 8.304, 13.014], [1.911, 7.352, 13.074], [0.633, 2.424, 13.209], [-5.27, 8.716, 13.456], [-3.466, 5.84, 13.534], [1.295, 4.88, 13.529], [-0.482, 7.759, 13.584], [-2.293, 10.676, 13.582], [-8.236, 6.762, 13.609], [-1.718, 2.954, 13.649], [-3.792, 9.695, 15.11], [-1.986, 6.793, 15.133], [-6.725, 7.759, 15.159], [-4.968, 4.864, 15.14], [2.759, 5.819, 15.161], [-0.206, 3.932, 15.152], [0.979, 8.748, 15.182], [-3.186, 12.1, 15.849], [-1.404, 9.234, 15.854], [-6.162, 10.191, 15.841], [-4.363, 7.276, 15.843], [-0.799, 1.488, 15.853], [-2.592, 4.384, 15.861], [0.387, 6.327, 15.857], [0.689, 2.442, 17.815], [1.885, 7.285, 17.818], [-1.098, 5.354, 17.824], [-4.08, 3.412, 17.825], [-2.888, 8.249, 17.818], [-5.863, 6.313, 17.816], [-4.677, 11.152, 17.815], [-5.267, 8.736, 17.845], [-8.245, 6.797, 17.846], [1.284, 4.865, 17.852], [-1.695, 2.931, 17.859], [-0.502, 7.77, 17.855], [-3.482, 5.832, 17.855], [-2.294, 10.669, 17.86], [-6.757, 7.769, 19.846], [2.772, 5.832, 19.852], [-0.205, 3.894, 19.851], [0.988, 8.734, 19.852], [-1.993, 6.801, 19.851], [-4.974, 4.862, 19.852], [-3.781, 9.704, 19.85], [-6.164, 10.19, 20.482], [-0.801, 1.473, 20.48], [0.391, 6.315, 20.478], [-2.587, 4.377, 20.479], [-1.397, 9.219, 20.479], [-4.377, 7.285, 20.477], [-3.185, 12.125, 20.475], [0.687, 2.444, 22.047], [1.879, 7.283, 22.046], [-1.097, 5.346, 22.046], [-4.077, 3.407, 22.045], [-2.886, 8.251, 22.043], [-5.869, 6.315, 22.044], [-4.674, 11.158, 22.046], [1.286, 4.864, 22.684], [-1.695, 2.924, 22.683], [-0.503, 7.767, 22.684], [-3.482, 5.83, 22.666], [-2.291, 10.667, 22.673], [-5.27, 8.739, 22.674], [-8.253, 6.802, 22.68]]}}, {"contact_face": "(010)", "contact_strains_percent": [1.0, -4.6], "area_angstrom2": 84.8, "formula": "Cd37S42Si57Ti37", "electron_barrier_eV": 0.16, "hole_barrier_eV": 2.0, "interface_energy_J_per_m2": 0.22, "rough_electron_barriers_at_the_semiconductors_upper_and_lower_faces_from_the_field_in_its_middle_eV": [0.07, 0.25], "depth_of_the_deepest_atom_whose_bonding_differs_from_the_bulks_angstrom": 4.1, "k_mesh": [4, 4, 1], "largest_force_eV_per_angstrom": 0.089, "relaxation_settled": true, "thickest_mixed_layer_angstrom": 0.0, "contact_atoms": 94, "contact_atoms_over_3.6_angstrom_from_the_semiconductors": 60, "structure_from_the_learned_potential": {"lattice_angstrom": [[4.17, 6.778, 0.0], [-8.341, 6.778, 0.0], [1.833, -4.759, 39.039]], "species": ["Si", "Si", "Si", "Si", "Si", "Si", "Si", "Si", "Si", "Si", "Si", "Si", "Si", "Si", "Ti", "Ti", "Ti", "Ti", "Ti", "Ti", "Ti", "Si", "S", "S", "S", "S", "S", "S", "Cd", "Cd", "Cd", "Cd", "Cd", "S", "S", "S", "Cd", "Cd", "S", "Cd", "S", "Cd", "S", "Cd", "S", "Cd", "S", "Cd", "S", "Cd", "S", "Cd", "S", "Cd", "S", "Cd", "S", "Cd", "S", "Cd", "S", "Cd", "S", "Cd", "S", "Cd", "S", "Cd", "S", "Cd", "S", "Cd", "S", "Cd", "S", "Cd", "S", "Cd", "S", "Cd", "S", "Cd", "S", "Cd", "S", "S", "Cd", "Cd", "Cd", "S", "S", "Cd", "S", "Cd", "Cd", "S", "S", "S", "S", "S", "Cd", "Ti", "Ti", "Ti", "Ti", "Ti", "Ti", "Ti", "Ti", "Ti", "Si", "Si", "Si", "Si", "Si", "Si", "Si", "Si", "Si", "Si", "Si", "Si", "Si", "Si", "Ti", "Ti", "Ti", "Ti", "Ti", "Ti", "Ti", "Si", "Si", "Si", "Si", "Si", "Si", "Si", "Si", "Si", "Si", "Si", "Si", "Si", "Si", "Ti", "Ti", "Ti", "Ti", "Ti", "Ti", "Ti", "Si", "Si", "Si", "Si", "Si", "Si", "Si", "Si", "Si", "Si", "Si", "Si", "Si", "Si", "Ti", "Ti", "Ti", "Ti", "Ti", "Ti", "Ti"], "cartesian_positions_angstrom": [[-5.56, 8.047, -14.52], [0.987, 4.181, -14.518], [-2.588, 9.982, -14.506], [-3.788, 5.152, -14.505], [-4.969, 10.472, -14.508], [-4.372, 12.894, -14.5], [0.4, 1.761, -14.506], [-1.399, 4.664, -14.495], [-3.185, 7.566, -14.491], [-0.801, 7.078, -14.477], [-6.165, 5.632, -14.481], [-1.981, 2.247, -14.468], [-0.203, 9.5, -14.453], [1.589, 6.607, -14.443], [-6.442, 9.482, -12.525], [-2.896, 3.762, -12.49], [-3.497, 11.419, -12.486], [-1.738, 8.52, -12.476], [0.077, 5.587, -12.479], [-4.671, 6.632, -12.463], [-0.99, 0.805, -12.46], [0.705, 8.056, -11.73], [2.493, 5.131, -11.545], [-1.145, 10.965, -11.548], [-2.342, 6.078, -11.499], [-4.108, 9.032, -11.483], [-0.43, 3.248, -11.5], [-6.996, 7.135, -11.449], [-6.273, 9.882, -9.798], [-1.601, 9.152, -9.625], [-2.127, 2.29, -9.618], [-2.023, 6.763, -8.267], [2.008, 6.791, -8.045], [-2.123, 4.199, -7.914], [-2.087, 10.888, -7.77], [2.08, 4.243, -7.653], [-6.272, 6.554, -7.4], [-4.125, 3.301, -6.557], [-0.043, 7.521, -6.638], [-4.146, 10.049, -6.549], [-4.092, 7.512, -6.727], [-0.097, 3.404, -6.586], [-0.053, 0.82, -6.676], [0.0, 6.781, -4.214], [0.0, 4.226, -4.214], [-4.17, 6.781, -4.214], [-4.17, 4.226, -4.214], [0.0, 0.003, -4.214], [-4.17, 11.004, -4.214], [-2.085, 3.392, -3.01], [2.085, 7.615, -3.01], [-2.085, 10.169, -3.01], [-2.085, 7.615, -3.01], [2.085, 3.392, -3.01], [-6.256, 7.615, -3.01], [2.085, 6.781, -0.602], [2.085, 4.226, -0.602], [-2.085, 6.781, -0.602], [-2.085, 4.226, -0.602], [-6.256, 6.781, -0.602], [-2.085, 11.004, -0.602], [0.0, 3.392, 0.602], [0.0, 0.837, 0.602], [-4.17, 3.392, 0.602], [0.0, 7.615, 0.602], [-4.17, 10.169, 0.602], [-4.17, 7.615, 0.602], [0.0, 0.003, 3.01], [-4.17, 11.004, 3.01], [0.0, 6.781, 3.01], [0.0, 4.226, 3.01], [-4.17, 6.781, 3.01], [-4.17, 4.226, 3.01], [2.085, 3.392, 4.214], [-6.256, 7.615, 4.214], [-2.085, 3.392, 4.214], [2.085, 7.615, 4.214], [-2.085, 10.169, 4.214], [-2.085, 7.615, 4.214], [-6.171, 6.714, 6.608], [-2.023, 10.945, 6.688], [2.017, 6.844, 6.607], [2.239, 4.291, 6.658], [-2.129, 6.744, 6.555], [-2.238, 4.187, 6.687], [0.025, 1.081, 7.326], [-4.088, 9.971, 7.73], [0.023, 3.614, 7.531], [-0.055, 10.006, 8.053], [-4.128, 7.483, 7.869], [-0.082, 7.461, 7.871], [-0.433, 1.271, 9.746], [0.01, 4.004, 10.298], [-3.269, 7.111, 10.372], [-0.401, 6.872, 10.401], [-3.324, 9.75, 10.414], [-4.603, 4.687, 10.427], [-6.363, 7.549, 10.546], [3.242, 5.689, 10.559], [1.478, 8.818, 10.542], [-5.88, 10.058, 10.867], [-2.72, 12.018, 11.036], [-2.29, 4.362, 11.04], [-3.432, 9.622, 12.9], [0.117, 3.796, 12.904], [-4.614, 4.737, 12.918], [1.337, 8.65, 12.916], [3.152, 5.704, 12.948], [-6.419, 7.629, 12.949], [-1.693, 6.639, 12.965], [0.735, 6.207, 13.282], [-1.069, 9.088, 13.312], [-4.036, 7.186, 13.392], [-0.457, 1.367, 13.382], [-2.821, 12.011, 13.475], [-2.246, 4.252, 13.481], [-5.828, 10.065, 13.523], [-0.162, 7.639, 14.982], [-1.93, 10.517, 15.043], [1.604, 4.79, 15.05], [-3.154, 5.726, 15.064], [-7.914, 6.703, 15.068], [-1.33, 2.796, 15.071], [-4.908, 8.596, 15.092], [-3.726, 3.284, 15.708], [-4.33, 11.037, 15.71], [-0.766, 5.23, 15.712], [-2.532, 8.129, 15.716], [1.05, 2.346, 15.72], [-5.536, 6.184, 15.72], [2.215, 7.177, 15.719], [-5.814, 10.075, 17.701], [0.732, 6.201, 17.691], [-1.048, 9.097, 17.691], [-2.843, 12.005, 17.695], [-0.452, 1.36, 17.695], [-2.246, 4.26, 17.696], [-4.033, 7.162, 17.695], [3.116, 5.719, 17.7], [1.334, 8.62, 17.703], [-4.629, 4.74, 17.698], [-6.412, 7.652, 17.705], [0.14, 3.784, 17.702], [-1.65, 6.681, 17.704], [-3.432, 9.585, 17.7], [1.63, 4.745, 19.694], [-0.159, 7.647, 19.695], [-1.946, 10.552, 19.692], [-7.904, 6.682, 19.692], [-1.347, 2.807, 19.692], [-3.138, 5.711, 19.69], [-4.923, 8.619, 19.694], [-4.329, 11.04, 20.307], [2.225, 7.162, 20.302], [-3.733, 3.291, 20.296], [-5.522, 6.2, 20.306], [1.035, 2.326, 20.304], [-0.753, 5.226, 20.305], [-2.543, 8.134, 20.302], [3.116, 5.711, 21.94], [1.33, 8.615, 21.924], [-4.624, 4.744, 21.925], [-6.412, 7.655, 21.937], [0.147, 3.775, 21.937], [-1.648, 6.68, 21.929], [-3.435, 9.588, 21.935], [-2.837, 12.011, 22.538], [-0.459, 1.356, 22.544], [-2.239, 4.259, 22.538], [-4.03, 7.172, 22.545], [-5.813, 10.072, 22.576], [0.734, 6.198, 22.549], [-1.051, 9.096, 22.542]]}, "structure_relaxed_in_r2scan": {"lattice_angstrom": [[4.17, 6.778, 0.0], [-8.341, 6.778, 0.0], [1.826, -4.752, 39.08]], "species": ["Si", "Si", "Si", "Si", "Si", "Si", "Si", "Si", "Si", "Si", "Si", "Si", "Si", "Si", "Ti", "Ti", "Ti", "Ti", "Ti", "Ti", "Ti", "Si", "S", "S", "S", "S", "S", "S", "Cd", "Cd", "Cd", "Cd", "Cd", "S", "S", "S", "Cd", "Cd", "S", "Cd", "S", "Cd", "S", "Cd", "S", "Cd", "S", "Cd", "S", "Cd", "S", "Cd", "S", "Cd", "S", "Cd", "S", "Cd", "S", "Cd", "S", "Cd", "S", "Cd", "S", "Cd", "S", "Cd", "S", "Cd", "S", "Cd", "S", "Cd", "S", "Cd", "S", "Cd", "S", "Cd", "S", "Cd", "S", "Cd", "S", "S", "Cd", "Cd", "Cd", "S", "S", "Cd", "S", "Cd", "Cd", "S", "S", "S", "S", "S", "Cd", "Ti", "Ti", "Ti", "Ti", "Ti", "Ti", "Ti", "Ti", "Ti", "Si", "Si", "Si", "Si", "Si", "Si", "Si", "Si", "Si", "Si", "Si", "Si", "Si", "Si", "Ti", "Ti", "Ti", "Ti", "Ti", "Ti", "Ti", "Si", "Si", "Si", "Si", "Si", "Si", "Si", "Si", "Si", "Si", "Si", "Si", "Si", "Si", "Ti", "Ti", "Ti", "Ti", "Ti", "Ti", "Ti", "Si", "Si", "Si", "Si", "Si", "Si", "Si", "Si", "Si", "Si", "Si", "Si", "Si", "Si", "Ti", "Ti", "Ti", "Ti", "Ti", "Ti", "Ti"], "cartesian_positions_angstrom": [[-5.557, 8.037, -14.541], [0.994, 4.183, -14.531], [-2.585, 9.974, -14.524], [-3.791, 5.146, -14.526], [-4.964, 10.46, -14.521], [-4.367, 12.886, -14.518], [0.399, 1.756, -14.509], [-1.391, 4.664, -14.502], [-3.18, 7.559, -14.503], [-0.794, 7.07, -14.491], [-6.167, 5.62, -14.494], [-1.977, 2.249, -14.476], [-0.195, 9.494, -14.454], [1.596, 6.606, -14.453], [-6.432, 9.473, -12.539], [-2.876, 3.784, -12.528], [-3.495, 11.413, -12.511], [-1.746, 8.518, -12.51], [0.084, 5.581, -12.5], [-4.674, 6.633, -12.496], [-0.992, 0.783, -12.496], [0.709, 8.079, -11.853], [2.507, 5.122, -11.56], [-1.171, 10.94, -11.563], [-2.364, 6.06, -11.522], [-4.099, 9.038, -11.518], [-0.426, 3.254, -11.522], [-6.986, 7.129, -11.486], [-6.315, 9.866, -9.794], [-1.616, 9.16, -9.616], [-2.136, 2.23, -9.678], [-2.012, 6.769, -8.268], [2.014, 6.802, -8.021], [-2.133, 4.198, -7.938], [-2.092, 10.941, -7.756], [2.079, 4.252, -7.619], [-6.274, 6.604, -7.38], [-4.129, 3.311, -6.586], [-0.042, 7.539, -6.607], [-4.14, 10.064, -6.567], [-4.086, 7.531, -6.694], [-0.118, 3.428, -6.609], [-0.056, 0.85, -6.631], [0.0, 6.781, -4.214], [0.0, 4.226, -4.214], [-4.17, 6.781, -4.214], [-4.17, 4.226, -4.214], [0.0, 0.003, -4.214], [-4.17, 11.004, -4.214], [-2.085, 3.392, -3.01], [2.085, 7.615, -3.01], [-2.085, 10.169, -3.01], [-2.085, 7.615, -3.01], [2.085, 3.392, -3.01], [-6.256, 7.615, -3.01], [2.085, 6.781, -0.602], [2.085, 4.226, -0.602], [-2.085, 6.781, -0.602], [-2.085, 4.226, -0.602], [-6.256, 6.781, -0.602], [-2.085, 11.004, -0.602], [0.0, 3.392, 0.602], [0.0, 0.837, 0.602], [-4.17, 3.392, 0.602], [0.0, 7.615, 0.602], [-4.17, 10.169, 0.602], [-4.17, 7.615, 0.602], [0.0, 0.003, 3.01], [-4.17, 11.004, 3.01], [0.0, 6.781, 3.01], [0.0, 4.226, 3.01], [-4.17, 6.781, 3.01], [-4.17, 4.226, 3.01], [2.085, 3.392, 4.214], [-6.256, 7.615, 4.214], [-2.085, 3.392, 4.214], [2.085, 7.615, 4.214], [-2.085, 10.169, 4.214], [-2.085, 7.615, 4.214], [-6.186, 6.709, 6.626], [-2.023, 10.941, 6.68], [2.022, 6.84, 6.628], [2.248, 4.291, 6.633], [-2.141, 6.725, 6.559], [-2.229, 4.176, 6.672], [0.022, 1.076, 7.34], [-4.084, 9.956, 7.748], [0.037, 3.613, 7.555], [-0.042, 10.005, 8.069], [-4.134, 7.463, 7.856], [-0.099, 7.453, 7.841], [-0.437, 1.266, 9.803], [-0.026, 4.081, 10.222], [-3.231, 7.107, 10.42], [-0.372, 6.862, 10.43], [-3.349, 9.755, 10.375], [-4.605, 4.688, 10.391], [-6.352, 7.534, 10.5], [3.211, 5.664, 10.516], [1.454, 8.818, 10.461], [-5.927, 10.042, 10.899], [-2.763, 12.025, 11.001], [-2.29, 4.333, 11.029], [-3.423, 9.636, 12.899], [0.097, 3.823, 12.9], [-4.614, 4.747, 12.898], [1.342, 8.674, 12.9], [3.165, 5.712, 12.938], [-6.428, 7.611, 12.925], [-1.688, 6.635, 13.003], [0.745, 6.227, 13.204], [-1.061, 9.094, 13.329], [-4.037, 7.186, 13.375], [-0.458, 1.375, 13.403], [-2.822, 12.01, 13.446], [-2.253, 4.255, 13.475], [-5.824, 10.07, 13.538], [-0.144, 7.625, 14.954], [-1.938, 10.534, 15.03], [1.59, 4.819, 15.01], [-3.166, 5.726, 15.043], [-7.904, 6.691, 15.048], [-1.339, 2.812, 15.054], [-4.905, 8.595, 15.081], [-3.723, 3.29, 15.724], [-4.331, 11.048, 15.729], [-0.78, 5.224, 15.737], [-2.53, 8.135, 15.718], [1.055, 2.35, 15.716], [-5.544, 6.179, 15.741], [2.222, 7.182, 15.73], [-5.819, 10.077, 17.7], [0.732, 6.204, 17.692], [-1.051, 9.1, 17.689], [-2.845, 12.009, 17.701], [-0.454, 1.361, 17.693], [-2.248, 4.263, 17.699], [-4.033, 7.166, 17.69], [3.113, 5.722, 17.724], [1.329, 8.618, 17.723], [-4.63, 4.741, 17.725], [-6.414, 7.656, 17.726], [0.137, 3.785, 17.723], [-1.649, 6.684, 17.722], [-3.435, 9.586, 17.72], [1.628, 4.746, 19.733], [-0.162, 7.654, 19.731], [-1.95, 10.557, 19.73], [-7.905, 6.686, 19.732], [-1.35, 2.807, 19.733], [-3.138, 5.717, 19.731], [-4.929, 8.621, 19.726], [-4.333, 11.041, 20.328], [2.223, 7.164, 20.328], [-3.736, 3.294, 20.319], [-5.523, 6.203, 20.329], [1.033, 2.328, 20.325], [-0.753, 5.23, 20.328], [-2.547, 8.139, 20.325], [3.112, 5.711, 21.956], [1.324, 8.617, 21.942], [-4.626, 4.747, 21.943], [-6.415, 7.658, 21.954], [0.144, 3.776, 21.954], [-1.651, 6.684, 21.941], [-3.44, 9.591, 21.952], [-2.837, 12.015, 22.547], [-0.466, 1.354, 22.551], [-2.241, 4.259, 22.543], [-4.032, 7.173, 22.549], [-5.817, 10.072, 22.589], [0.728, 6.198, 22.552], [-1.057, 9.1, 22.548]]}}], "notes_on_the_results": {"notes": ["in cells 1 and 2 the two interfaces together are rich in the semiconductor's anions, as the search could choose among a face's endings and add atoms; a real contact with fewer to draw on could have another barrier", "at electron barriers under 0.18 eV the Fermi level is inside r²SCAN's own conduction band, whose electrons may hold the barrier up", "a negative interface energy may mean that the two crystals gain by reacting, or may come from where a free chemical potential was put in its range. The barrier is that of the arrangements found, and another search could give a different one", "the search could add or remove atoms at the chemical potentials given, as if from a reservoir, and the interface energy includes what that gained; had the two crystals been their only source, with pure elements left over, the same cells would give 1.25 J/m², or less if those elements reacted in turn", "the calculated gap is 0.2 to 0.4 eV narrower than the measured one"]}, "run_times": ["structure search with the learned potential PET-MAD, 2 runs (172 to 173 atoms): 1,169 to 1,344 s each on 16 vCPUs (AMD EPYC).", "r²SCAN relaxation in our DFT code, 2 runs (172 to 173 atoms): 177 to 250 s each on 16 vCPUs (AMD EPYC).", "r²SCAN single point in our DFT code (172 atoms): 1,831 s on 16 vCPUs (AMD EPYC).", "r²SCAN single point in our DFT code (173 atoms): 439 s on 16 vCPUs (AMD EPYC)."]}